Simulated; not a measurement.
{"formula": "Hf5Co6Al", "space_group": "Immm", "property": "plasma frequency and Fermi velocity", "method": {"name": "r²SCAN", "program": "The DFT code and BoltzTraP2 26.3.1", "known_error": "In our tests on 28 metals, its plasma frequencies missed the measured ones by 13% in the median and were mostly too high, most of all in the magnets Fe and FeSn, at 1.7 and 2.6 times the measured."}, "notes": ["BoltzTraP2 interpolated the bands from 10774 irreducible k-points. The sums over the Fermi surface are at 300 K, without spin–orbit coupling. The plasma frequency is Drude's, unscreened. All electrons are taken to have one mean free path λ, which isn't calculated. Correlations that make electrons heavier are left out.", "These are the figures of the magnetic order that is given, and can change much with that order.", "The remaining notes are on the crystal's structure and ground state.", "r²SCAN puts the magnetic metals Cr, Fe and Co too low in energy beside many of their compounds, so one that has been made can seem unstable, most of all where that element is among its competing phases.", "r²SCAN can give a metal moments that are too large, or that the real one lacks, and can choose the wrong order."], "values": {"plasma_frequency_eV": 2.77, "rms_fermi_velocity_1e5_m_per_s": 3.74, "resistivity_times_mean_free_path_1e-16_ohm_m2": 25.9, "lowest_plasma_frequency_eV": 2.51, "highest_plasma_frequency_eV": 3.15, "resistivity_times_mean_free_path_along_best_axis_1e-16_ohm_m2": 21.2, "resistivity_times_mean_free_path_along_worst_axis_1e-16_ohm_m2": 30.2, "spin_polarisation_of_current_percent": 97}, "structure": {"cell": {"a": 4.409, "b": 6.251, "c": 13.248}, "sites": [["Hf", "2a", 0, 0, 0], ["Hf", "4i", 0, 0, 0.3408], ["Hf", "4j", 0.5, 0, 0.169], ["Co", "4h", 0, 0.2545, 0.5], ["Co", "8l", 0, 0.2492, 0.1666], ["Al", "2d", 0.5, 0, 0.5]], "relaxed_in": "r²SCAN", "starting_structure": "a calculated one from the Alexandria database"}, "ground_state": {"method": "r²SCAN", "program": "dft", "energy_above_hull_meV_per_atom": 26, "magnetic_order": "ferromagnetic"}, "notes_on_the_results": {"notes": ["The plasma frequency is 3.15 eV along b, 2.62 along c and 2.51 along a, with a root mean square of 2.77.", "The resistivity times λ is 21.2 × 10⁻¹⁶ Ω m² along b, 28.1 along c and 30.2 along a, with a harmonic mean of 25.9.", "The mean plasma frequency is 2.75 eV for the majority spin and 0.36 eV for the minority spin, which add in squares. In these sums the two spins have 0.30 and 0.02 states per eV and atom, with root-mean-square velocities of 3.81 and 2.20 × 10⁵ m/s. With one relaxation time, the current's spin polarisation is 97%, in favour of the majority spin."]}, "run_times": {"this_property": ["r²SCAN single point with band energies, 43 runs (12 atoms, 480 k-points, spin-polarised): from 21 s (bands at 77 k-points) to 3.5 min (bands at 320 k-points) on 16 vCPUs, summing to 49 min.", "BoltzTraP2, band interpolation and Boltzmann transport, 4 runs (12 atoms): from 4 s (11 bands, 77 irreducible k-points) to 11 s (12 bands, 1,331 irreducible k-points) on 4 vCPUs (AMD EPYC), summing to 23 s.", "BoltzTraP2, band interpolation and Boltzmann transport, 2 runs (12 atoms): 71 s (11 bands, 4,063 irreducible k-points) and 6.1 min (12 bands, 10,774 irreducible k-points) on 32 vCPUs (AMD EPYC).", "Together these used 17 vCPU-hours."]}}